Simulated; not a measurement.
{"formula": "NaHg5", "space_group": "Cmmm", "property": "electric field gradients and quadrupole couplings", "method": {"name": "r²SCAN", "program": "dft", "known_error": "These runs use's own PAW data, which differ from the ground state's."}, "notes": ["The gradients are for atoms at rest. Vzz is the tensor's principal value of largest size. A coupling is the size of eQVzz/h, for the isotope's tabulated quadrupole moment Q (Stone, IAEA, INDC(NDS)-0833, 2021). A site's number counts its element's sites in the structure's order.", "Spin–orbit coupling is left out, which can move the gradients at and beside Hg. In our tests it moved some heavy elements' by next to nothing, and Bi's in Bi₂Se₃ by over half."], "caution": "Some of these results are doubtful; see the notes after them.", "structure": {"cell": {"a": 5.313, "b": 8.918, "c": 6.347}, "sites": [["Na", "2a", 0, 0, 0], ["Hg", "2d", 0, 0, 0.5], ["Hg", "8n", 0, 0.3314, 0.2483]], "relaxed_in": "r²SCAN", "starting_structure": "a calculated one from the Alexandria database"}, "values": {"sites": {"Na": {"Vzz_1e21_V_per_m2": -0.22, "asymmetry": 0.55, "isotope": "23Na", "quadrupole_coupling_size_MHz": 0.562, "highest_NQR_line_MHz": 0.295}, "Hg1": {"Vzz_1e21_V_per_m2": -2.46, "asymmetry": 0.77, "Vzz_axis": "along b", "isotope": "201Hg", "quadrupole_coupling_size_MHz": 23.0, "highest_NQR_line_MHz": 12.6}, "Hg2": {"Vzz_1e21_V_per_m2": 4.67, "asymmetry": 0.05, "Vzz_axis": "along c (towards a neighbouring Hg)", "isotope": "201Hg", "quadrupole_coupling_size_MHz": 43.7, "highest_NQR_line_MHz": 21.9}}}, "ground_state": {"method": "r²SCAN", "program": "dft", "energy_above_hull_meV_per_atom": 0, "magnetic_order": "none"}, "notes_on_the_results": {"notes": ["At Hg1, a coarser mesh of k-points changes the gradient by 15%.", "At Na, a coarser mesh of k-points may change the gradient by up to a quarter, or by 0.04 × 10²¹ V/m² where it is small.", "We haven't compared a gradient at Hg1 and Hg2 with measurement, so the known error doesn't cover it.", "The remaining notes are on the crystal's structure and ground state.", "The crystal's relaxation began in space group C2/m with 6 atoms in the primitive cell, and ended within 0.03 Å of the higher symmetry of space group Cmmm."]}, "run_times": {"this_property": ["r²SCAN single point with electric field gradients (6 atoms, 2,646 k-points): 20 s on 16 vCPUs (Intel Xeon).", "r²SCAN single point with electric field gradients on a coarser k-mesh as a check (6 atoms, 1,152 k-points): 71 s on 4 vCPUs (Intel Xeon).", "Together these used 10 vCPU-minutes."]}}